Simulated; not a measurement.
{"series": "Guests put into the same voids of amorphous W₃₆Si₁₄N₅₀, in which only the guest changes", "guest": "Ir", "host": "amorphous W₃₆Si₁₄N₅₀", "what": "One extra Ir atom, put in turn into each cell's roomiest void and the roomiest that lies 4.5 Å or more from that, and the lowest way that was found out of the place in which it comes to rest. That can be the site of a host atom, which it has pushed away. These are single hops, often uphill or with neighbours moving too, and not a path across the film.", "method": "Plane-wave PAW DFT in our DFT code, in neutral cells at the host's own lattice, with a Gaussian smearing of 0.1 eV and no vibrational terms. r²SCAN relaxed the atoms to about 0.025 eV/Å, and ran climbing-image elastic bands to 0.06, at the one k-point (¼, ¼, ¼) and without the program's default test that a top has only one unstable direction. Its energies are single points with a search for lower electronic states, on a shifted 2×2×2 mesh, with a smooth cutoff centred on 570 eV, and are extrapolated to no smearing. PBEsol and RPBE have the same structures, scaled to the host's volume in that functional, with no relaxation or search of their own, so a very low barrier can come out negative. They start from r²SCAN's state, or for a foreign guest from V to Ni afresh, with a moment on it.", "search": "The learned potential PET-MAD-S 1.6 let the guest fall, up to six times, to any lower state that it found within 2 Å or behind a barrier under 0.3 eV. It then pulled it in up to 16 directions until it rested in a well 2 Å or more away, and relaxed up to six of those paths. r²SCAN ran up to four of the lowest. From r²SCAN's start, another learned potential then made bands to up to 32 points around the guest, and r²SCAN ran up to three of the lowest. Where r²SCAN met a lower start, both searches proposed again from there, for up to six rounds in all. r²SCAN's lowest band from the last start that moves the guest 1.8 Å or more is given, with any that ends in a well preferred.", "definitions": "The solution energy is the cell's with the guest, less the host's and that of an atom of the guest's element. Where the host relaxed to a lower state once the guest was taken out, that state is the reference (host_settled_by_eV). The barrier is the path's top over its start, and the top over the element is the sum of those two. Any settling of the glass along the path counts in its top and end. Where the guest's resting place includes the chief moves of a still lower state, which the same cell reached once a guest was taken out in another run, that one is the reference (host_settled_in_another_run_by_eV). An element's reference is its crystal, relaxed in each functional: face-centred cubic Ir. A rate is (kT/h) exp(−barrier/kT), with that prefactor assumed, for a guest that is already at the start. It ignores the hop back, and so is no rate of diffusion. Neighbours lie within 0.45 Å of the sum of the two covalent radii. Charges and volumes are Bader's, and are null where the program warned of unstable basins at or beside the guest, and for Be, whose charges proved erratic. Moments are Hirshfeld's, and in a host that is otherwise no magnet a small one on the cell alone may be an artefact. atoms_near lists those within 3.6 Å of the guest, by their x, y and z from it in Å. band is at the one k-point, and gives each image's distance of the guest from its start in Å, and its energy in eV. Of the other bands, an unfinished one was usually stopped as too high, so its top is no saddle, and one to no well ends under 0.05 eV below its top. band's_warnings are the program's own codes. estimated_change_at_a_relaxed_volume_eV comes from the pressures and the bulk modulus, and isn't included in any value.", "lab_check": "This missed its check. It rests on three loose measurements of Cu's activation energy, with a mark of 25% on average. The last probably includes the energy of solution, and our mean top over the element is 58% under it. We found no value that we could use for amorphous Ta–N, Ta–Si–N, Ti–Si–N, W–N or a carbide. In 32 scored cases in metallic glasses the same barrier was on average 53% off, and too low in all. So these single hops' barriers and rates shouldn't be taken for those of long-range diffusion. No solution energy was checked.", "known_errors": "Sites differ, so in nitrides and carbides a case's mean solution energy has a standard error of about 0.24 eV (34% of its typical size), and its mean barrier one of 0.23 eV (18%). In other hosts those are 0.16 eV (26%) and 0.18 eV (16%). A missed path leaves a barrier too high, and a missed site leaves a solution energy too high and usually its barrier too low. A settling of the glass that no run exposed counts as binding, and leaves a solution energy too low. The later rounds of the search lowered the first round's top by over 0.1 eV in 161 of 791 voids. In 5% of hops the motion across the top is chiefly the host's, so the barrier of the guest's own step may differ. In 15 cases, a search twice as hard from another seed moved 90 solution energies by a mean of 0.24 eV (31% of their mean size): 22 down and 14 up by over 0.1 eV, and at worst by 2.0. It moved 88 barriers by a mean of 0.29 eV (22% of their mean size): 22 down and 24 up by over 0.1 eV, and at worst by 2.5. It moved those 15 cases' mean barriers by a mean of 0.16 eV (12% of their mean size). Going from the one k-point to the mesh moved 1309 barriers of voids and vacancies by a mean of 0.05 eV (5% of their mean size), and a 3×3×3 mesh then moved 16 voids' barriers by a mean of 0.02 eV (1% of their mean size). VASP's r²SCAN, on the same structures, differed from 23 barriers by a mean of 0.005 eV (0.5% of their mean size). The test of a top's order left 13 voids' barriers unchanged, 12 of them in metallic glasses. Three more, in trial cells of nitrides, gave no comparison, as the repeat found a lower start. No larger cell was tried.", "the_host": {"cells": "3 periodic cells with no surface, chosen from four or five for a low energy and no strong Bragg peak, though so small a cell can be partly ordered or demixed. Learned potentials quenched them from the melt (NEP89, under 1 GPa, at about 100 K/ps; PET-MAD-S 1.6 at about 200 K/ps), with springs to keep hot anions from pairing. The learned PET-MAD-S 1.6 annealed each briefly and kept whichever of 410 or more local disturbances, swaps of unlike atoms among them, lowered it, and r²SCAN relaxed it to about zero stress. Such a glass can still settle further, and a deposited film can be more porous, less pure or crystalline.", "atoms_in_a_cell": {"N": 56, "Si": 16, "W": 40}, "in_r²SCAN_without_spin": {"density_g_cm3": 10.64, "one_cell's_rough_bulk_modulus_GPa": 210, "states_at_the_Fermi_level_per_eV_and_atom": 0.23}}, "over_the_voids": {"solution_energy_eV": {"count": 6, "mean": {"r²SCAN": 0.68, "PBEsol": 0.53, "RPBE": 0.8}, "r²SCAN's_range": [-0.38], "r²SCAN's_standard_error": 0.34, "methods'_agreement_beyond_0.05_eV": {"on_each_member's_sign": {"agree": 5, "disagree": 1}, "on_each_pair's_order": {"agree": 14, "disagree": 1}}}, "barrier_eV": {"count": 6, "mean": {"r²SCAN": 1.23, "PBEsol": 1.15, "RPBE": 1.22}, "r²SCAN's_range": [1.74], "r²SCAN's_standard_error": 0.21, "methods'_agreement_beyond_0.05_eV": {"on_each_member's_sign": {"agree": 6, "disagree": 0}, "on_each_pair's_order": {"agree": 12, "disagree": 1, "too_close_to_tell": 2}}}, "top_over_the_element_eV": {"count": 6, "mean": {"r²SCAN": 1.91, "PBEsol": 1.68, "RPBE": 2.01}, "r²SCAN's_range": [1.15, 2.84], "r²SCAN's_standard_error": 0.26, "methods'_agreement_beyond_0.05_eV": {"on_each_member's_sign": {"agree": 6, "disagree": 0}, "on_each_pair's_order": {"agree": 15, "disagree": 0}}}}, "voids": [{"cell": 1, "solution_energy_eV": {"r²SCAN": 0.64, "PBEsol": 0.56, "RPBE": 0.73}, "barrier_eV": {"r²SCAN": 1.41, "PBEsol": 1.49, "RPBE": 1.34}, "top_over_the_element_eV": {"r²SCAN": 2.06, "PBEsol": 2.05, "RPBE": 2.07}, "end_over_start_eV": {"r²SCAN": 1.16, "PBEsol": 1.31, "RPBE": 1.2}, "log10_of_the_hop's_rate_per_s": {"100 °C": {"r²SCAN": -6.2, "PBEsol": -7.2, "RPBE": -5.1, "spread": 2.1}, "400 °C": {"r²SCAN": 2.6, "PBEsol": 2.0, "RPBE": 3.1, "spread": 1.1}}, "in_r²SCAN": {"start's_distance_from_the_void_Å": 2.7, "at_the_start": {"neighbours": {"N": {"count": 2, "shortest_Å": 1.99, "mean_Å": 2.05}, "Si": {"count": 1, "shortest_Å": 2.37, "mean_Å": 2.37}, "W": {"count": 5, "shortest_Å": 2.69, "mean_Å": 2.88}}, "charge_e": -0.53, "volume_Å³": 21.7, "moment_μB": 0.0, "cell's_moment_μB": 0.7, "atoms_near": "N 0.50 -1.64 -1.03; N -0.77 1.72 0.96; Si 2.02 -0.01 1.24; W -2.53 0.31 0.87; W 1.89 -0.48 -1.91; W -1.69 -1.63 -1.44; W -0.22 1.56 -2.52; N -1.60 0.02 -2.60; N 1.81 1.54 -1.97; N 2.70 1.49 0.75; N 1.43 0.46 2.85; W -0.44 1.17 2.99; N -3.06 -1.26 -0.22; Si 0.36 3.09 1.30; N -3.02 1.44 -0.79; Si 2.39 2.41 -0.62; Si 0.61 -3.31 -0.80; N -2.07 -0.20 2.81"}, "host_atoms_displaced_over_1_Å_at_the_start": {"N": 1, "Si": 1}, "rise_in_the_cell's_pressure_on_insertion_GPa": 1.97, "estimated_change_at_a_relaxed_volume_eV": {"solution_energy": -0.07, "barrier": 0.02}, "at_the_top": {"neighbours": {"N": {"count": 1, "shortest_Å": 2.03, "mean_Å": 2.03}, "Si": {"count": 2, "shortest_Å": 2.25, "mean_Å": 2.31}, "W": {"count": 5, "shortest_Å": 2.91, "mean_Å": 3.14}}, "charge_e": -1.07, "volume_Å³": 26.4, "moment_μB": 0.0, "cell's_moment_μB": 0.8}, "moving_most_across_the_top": "the guest", "at_the_end": {"neighbours": {"N": {"count": 2, "shortest_Å": 2.1, "mean_Å": 2.12}, "Si": {"count": 2, "shortest_Å": 2.25, "mean_Å": 2.28}, "W": {"count": 2, "shortest_Å": 2.69, "mean_Å": 2.94}}, "charge_e": -0.82, "volume_Å³": 24.8, "moment_μB": 0.0, "cell's_moment_μB": 0.7}, "jump_Å": 2.0, "neighbours_left_behind": 5, "other_atoms_that_moved_over_1_Å": [], "band": [[0.0, 0.0], [0.3, 0.68], [0.8, 0.73], [0.9, 1.12], [1.5, 1.5], [1.8, 1.36], [2.0, 1.23]], "other_bands'_tops_eV": ["1.50", "1.77", "1.82 (unfinished)", "1.82 (unfinished)"], "moved_with_spin": false, "rise_in_the_cell's_pressure_from_start_to_top_GPa": -0.21}}, {"cell": 1, "doubts": ["Some of these results are doubtful; see the notes after them."], "barrier_eV": {"PBEsol": 0.56, "RPBE": 0.68}, "end_over_start_eV": {"PBEsol": 0.01, "RPBE": -0.07}, "log10_of_the_hop's_rate_per_s": {"100 °C": {"r²SCAN": 5.5, "PBEsol": 5.3, "RPBE": 3.8, "spread": 1.7}, "400 °C": {"r²SCAN": 9.1, "PBEsol": 8.9, "RPBE": 8.1, "spread": 1.0}}, "in_r²SCAN": {"start's_distance_from_the_void_Å": 1.3, "at_the_start": {"neighbours": {"N": {"count": 2, "shortest_Å": 1.98, "mean_Å": 2.05}, "Si": {"count": 2, "shortest_Å": 2.43, "mean_Å": 2.63}, "W": {"count": 5, "shortest_Å": 2.56, "mean_Å": 2.91}}, "charge_e": -0.26, "volume_Å³": 18.7, "moment_μB": 0.0, "atoms_near": "N 1.79 0.18 0.81; N -1.11 -0.55 -1.73; Si -2.33 -0.61 -0.33; W -0.07 -2.13 1.42; W 0.84 1.02 2.31; Si -0.04 -1.90 -2.09; W 2.68 0.13 -0.95; N 0.06 -2.80 -0.67; N -0.33 -0.64 2.82; N 0.99 2.75 0.66; W -0.91 2.74 0.92; N 1.38 -1.03 -2.62; N 1.70 1.58 -2.20; N -1.34 1.64 2.43; N -1.92 2.74 -0.67; W -2.31 -0.42 2.51; W 2.75 -1.47 1.61"}, "host_atoms_displaced_over_1_Å_at_the_start": {}, "rise_in_the_cell's_pressure_on_insertion_GPa": 1.83, "estimated_change_at_a_relaxed_volume_eV": {"solution_energy": -0.06, "barrier": 0.04}, "at_the_top": {"neighbours": {"N": {"count": 3, "shortest_Å": 1.99, "mean_Å": 2.22}, "Si": {"count": 1, "shortest_Å": 2.23, "mean_Å": 2.23}, "W": {"count": 5, "shortest_Å": 2.63, "mean_Å": 3.0}}, "charge_e": -0.3, "volume_Å³": 18.9, "moment_μB": 0.0}, "moving_most_across_the_top": "Si, 2.2 Å from the guest", "at_the_end": {"neighbours": {"N": {"count": 2, "shortest_Å": 2.11, "mean_Å": 2.16}, "Si": {"count": 3, "shortest_Å": 2.24, "mean_Å": 2.58}, "W": {"count": 3, "shortest_Å": 2.68, "mean_Å": 2.71}}, "charge_e": -0.86, "volume_Å³": 22.2, "moment_μB": 0.0}, "jump_Å": 2.51, "neighbours_left_behind": 6, "other_atoms_that_moved_over_1_Å": [], "band": [[0.0, 0.0], [0.5, 0.32], [0.7, 0.45], [0.7, 0.55], [0.7, 0.4], [0.7, 0.42], [1.4, 0.23], [1.8, -0.13], [2.1, 0.22], [2.5, -0.04]], "band's_warnings": ["neb_end_point"], "other_bands'_tops_eV": ["0.55", "0.70 (unfinished)", "1.07 (unfinished)", "1.48 (unfinished)", "1.51 (unfinished)", "1.57 (unfinished)"], "moved_with_spin": false, "rise_in_the_cell's_pressure_from_start_to_top_GPa": -0.71}, "notes_on_the_results": {"doubts": ["The motion across the top is chiefly that of other atoms, so the barrier of the hopping atom's own step may differ."]}}, {"cell": 2, "solution_energy_eV": {"r²SCAN": -0.17, "PBEsol": -0.01, "RPBE": 0.45}, "barrier_eV": {"r²SCAN": 1.54, "PBEsol": 0.93, "RPBE": 1.04}, "top_over_the_element_eV": {"r²SCAN": 1.37, "PBEsol": 0.92, "RPBE": 1.49}, "end_over_start_eV": {"r²SCAN": 0.63, "PBEsol": -0.04, "RPBE": 0.23}, "log10_of_the_hop's_rate_per_s": {"100 °C": {"r²SCAN": -7.9, "PBEsol": 0.3, "RPBE": -1.1, "spread": 8.2}, "400 °C": {"r²SCAN": 1.6, "PBEsol": 6.2, "RPBE": 5.4, "spread": 4.6}}, "host_settled_in_another_run_by_eV": {"r²SCAN": 0.92}, "in_r²SCAN": {"start's_distance_from_the_void_Å": 1.3, "at_the_start": {"neighbours": {"N": {"count": 1, "shortest_Å": 2.17, "mean_Å": 2.17}, "W": {"count": 4, "shortest_Å": 2.5, "mean_Å": 2.64}}, "charge_e": -0.56, "volume_Å³": 22.5, "moment_μB": 0.0}, "host_atoms_displaced_over_1_Å_at_the_start": {"N": 3}, "rise_in_the_cell's_pressure_on_insertion_GPa": -1.26, "estimated_change_at_a_relaxed_volume_eV": {"solution_energy": 0.0, "barrier": 0.01}, "at_the_top": {"neighbours": {"W": {"count": 5, "shortest_Å": 2.35, "mean_Å": 2.65}}, "charge_e": -0.84, "volume_Å³": 24.0, "moment_μB": 0.0}, "moving_most_across_the_top": "the guest", "at_the_end": {"neighbours": {"N": {"count": 1, "shortest_Å": 2.13, "mean_Å": 2.13}, "Si": {"count": 1, "shortest_Å": 2.91, "mean_Å": 2.91}, "W": {"count": 6, "shortest_Å": 2.38, "mean_Å": 2.73}}, "charge_e": -0.72, "volume_Å³": 22.3, "moment_μB": 0.0}, "jump_Å": 2.17, "neighbours_left_behind": 1, "other_atoms_that_moved_over_1_Å": ["N 1.2"], "band": [[0.0, 0.0], [0.0, 0.31], [0.0, 0.31], [0.1, 0.94], [0.2, 0.85], [0.2, 0.84], [0.7, 1.44], [1.2, 1.59], [1.8, 1.08], [2.2, 0.75]], "other_bands'_tops_eV": ["1.59", "2.10 (unfinished)", "2.85 (unfinished)", "3.07 (unfinished)"], "moved_with_spin": false, "rise_in_the_cell's_pressure_from_start_to_top_GPa": 0.38}}, {"cell": 2, "solution_energy_eV": {"r²SCAN": 1.03, "PBEsol": 1.01, "RPBE": 1.04}, "barrier_eV": {"r²SCAN": 0.6, "PBEsol": 0.6, "RPBE": 0.66}, "top_over_the_element_eV": {"r²SCAN": 1.63, "PBEsol": 1.6, "RPBE": 1.7}, "end_over_start_eV": {"r²SCAN": 0.11, "PBEsol": -0.16, "RPBE": 0.1}, "log10_of_the_hop's_rate_per_s": {"100 °C": {"r²SCAN": 4.7, "PBEsol": 4.8, "RPBE": 4.0, "spread": 0.8}, "400 °C": {"r²SCAN": 8.6, "PBEsol": 8.7, "RPBE": 8.2, "spread": 0.5}}, "in_r²SCAN": {"start's_distance_from_the_void_Å": 2.3, "at_the_start": {"neighbours": {"N": {"count": 1, "shortest_Å": 2.12, "mean_Å": 2.12}, "Si": {"count": 2, "shortest_Å": 2.33, "mean_Å": 2.64}, "W": {"count": 5, "shortest_Å": 2.56, "mean_Å": 2.74}}, "charge_e": -0.83, "volume_Å³": 20.6, "moment_μB": 0.0, "cell's_moment_μB": 0.6}, "host_atoms_displaced_over_1_Å_at_the_start": {"N": 1}, "rise_in_the_cell's_pressure_on_insertion_GPa": 2.89, "estimated_change_at_a_relaxed_volume_eV": {"solution_energy": -0.15, "barrier": 0.09}, "at_the_top": {"neighbours": {"N": {"count": 2, "shortest_Å": 2.26, "mean_Å": 2.41}, "Si": {"count": 2, "shortest_Å": 2.33, "mean_Å": 2.58}, "W": {"count": 5, "shortest_Å": 2.48, "mean_Å": 2.82}}, "charge_e": -0.78, "volume_Å³": 20.0, "moment_μB": 0.0, "cell's_moment_μB": 0.7}, "moving_most_across_the_top": "the guest", "at_the_end": {"neighbours": {"N": {"count": 2, "shortest_Å": 1.96, "mean_Å": 2.0}, "Si": {"count": 1, "shortest_Å": 2.24, "mean_Å": 2.24}, "W": {"count": 6, "shortest_Å": 2.64, "mean_Å": 2.94}}, "charge_e": -0.36, "volume_Å³": 18.6, "moment_μB": 0.0}, "jump_Å": 2.15, "neighbours_left_behind": 5, "other_atoms_that_moved_over_1_Å": ["N 1.3"], "band": [[0.0, 0.0], [0.5, 0.16], [0.8, 0.21], [1.4, 0.61], [1.8, 0.53], [1.9, 0.49], [1.9, 0.44], [1.9, 0.37], [2.1, -0.11], [2.1, 0.2], [2.1, 0.06]], "band_ended_unconverged_with_forces_eV_Å": {"at_its_top": 0.01, "largest": 0.211}, "other_bands'_tops_eV": ["1.06", "0.83 (unfinished)", "2.13 (unfinished)"], "proposed_paths_that_gave_no_band": 1, "moved_with_spin": false, "rise_in_the_cell's_pressure_from_start_to_top_GPa": -1.05}}, {"cell": 3, "solution_energy_eV": {"r²SCAN": -0.38, "PBEsol": -0.86, "RPBE": -0.34}, "barrier_eV": {"r²SCAN": 1.53, "PBEsol": 1.6, "RPBE": 1.67}, "top_over_the_element_eV": {"r²SCAN": 1.15, "PBEsol": 0.74, "RPBE": 1.33}, "end_over_start_eV": {"r²SCAN": 1.17, "PBEsol": 1.26, "RPBE": 1.26}, "log10_of_the_hop's_rate_per_s": {"100 °C": {"r²SCAN": -7.7, "PBEsol": -8.7, "RPBE": -9.7, "spread": 2.0}, "400 °C": {"r²SCAN": 1.7, "PBEsol": 1.2, "RPBE": 0.6, "spread": 1.1}}, "host_settled_by_eV": {"r²SCAN": 0.02}, "in_r²SCAN": {"start's_distance_from_the_void_Å": 2.2, "at_the_start": {"neighbours": {"N": {"count": 2, "shortest_Å": 2.17, "mean_Å": 2.22}, "Si": {"count": 1, "shortest_Å": 2.38, "mean_Å": 2.38}, "W": {"count": 6, "shortest_Å": 2.56, "mean_Å": 2.73}}, "charge_e": -0.72, "volume_Å³": 19.0, "moment_μB": 0.0, "atoms_near": "N -2.05 0.43 -0.60; N 1.67 0.22 -1.51; Si -0.16 -0.93 2.19; W 1.97 -1.60 -0.30; W -0.60 -2.22 -1.21; W -1.87 1.54 1.10; W -2.35 -1.20 0.77; W 0.80 2.37 1.17; W 2.24 -0.10 2.06; Si 2.02 1.91 -1.67; N 1.12 3.03 -0.70; N -1.32 -3.13 0.56; N 1.07 1.36 3.07; N 2.80 1.77 1.30; N 0.95 -3.36 -0.72"}, "host_atoms_displaced_over_1_Å_at_the_start": {"N": 1}, "rise_in_the_cell's_pressure_on_insertion_GPa": 0.31, "estimated_change_at_a_relaxed_volume_eV": {"solution_energy": -0.01, "barrier": 0.01}, "at_the_top": {"neighbours": {"N": {"count": 3, "shortest_Å": 1.96, "mean_Å": 2.14}, "Si": {"count": 1, "shortest_Å": 2.74, "mean_Å": 2.74}, "W": {"count": 5, "shortest_Å": 2.89, "mean_Å": 3.0}}, "charge_e": 0.18, "volume_Å³": 19.1, "moment_μB": 0.0, "atoms_near": "N -1.39 -0.44 1.30; N -0.73 -0.17 -1.93; N 0.41 2.24 -0.77; Si 1.18 -1.05 2.24; W -2.55 -1.36 0.02; W 0.55 -2.83 0.55; W 0.29 2.61 1.35; W -0.68 0.59 2.91; N 2.95 -0.86 0.11; W -0.41 1.59 -2.73; N 0.21 -2.92 -1.41; Si 3.18 0.87 0.17; N 2.33 2.03 1.17; N -1.67 2.14 1.95; N -1.55 -3.05 0.68; W -1.37 -2.09 -2.47; W -1.20 -2.14 2.54; N -3.47 0.67 -0.20; W -2.72 0.31 -2.28"}, "moving_most_across_the_top": "the guest", "at_the_end": {"neighbours": {"N": {"count": 3, "shortest_Å": 2.01, "mean_Å": 2.08}, "W": {"count": 6, "shortest_Å": 2.73, "mean_Å": 2.89}}, "charge_e": 0.13, "volume_Å³": 19.4, "moment_μB": 0.0}, "jump_Å": 3.27, "neighbours_left_behind": 7, "other_atoms_that_moved_over_1_Å": ["Si 1.5"], "band": [[0.0, 0.0], [0.1, 0.05], [0.6, 0.1], [0.9, 0.27], [1.4, 0.84], [1.9, 1.24], [2.4, 1.52], [3.0, 1.26], [3.3, 1.17]], "other_bands'_tops_eV": ["1.53", "1.82 (unfinished)", "1.82 (unfinished)", "2.01 (unfinished)"], "moved_with_spin": false, "rise_in_the_cell's_pressure_from_start_to_top_GPa": -0.37}}, {"cell": 3, "doubts": ["Some of these results are doubtful; see the notes after them."], "solution_energy_eV": {"r²SCAN": 1.1, "PBEsol": 0.87, "RPBE": 1.02}, "barrier_eV": {"r²SCAN": 1.74, "PBEsol": 1.72, "RPBE": 1.92}, "top_over_the_element_eV": {"r²SCAN": 2.84, "PBEsol": 2.59, "RPBE": 2.93}, "end_over_start_eV": {"r²SCAN": -0.01, "PBEsol": -0.05, "RPBE": 0.36}, "log10_of_the_hop's_rate_per_s": {"100 °C": {"r²SCAN": -10.6, "PBEsol": -10.3, "RPBE": -13.0, "spread": 2.7}, "400 °C": {"r²SCAN": 0.1, "PBEsol": 0.3, "RPBE": -1.2, "spread": 1.5}}, "host_settled_by_eV": {"r²SCAN": 0.78}, "in_r²SCAN": {"start's_distance_from_the_void_Å": 3.4, "at_the_start": {"neighbours": {"N": {"count": 2, "shortest_Å": 2.12, "mean_Å": 2.2}, "Si": {"count": 2, "shortest_Å": 2.54, "mean_Å": 2.73}, "W": {"count": 5, "shortest_Å": 2.54, "mean_Å": 2.61}}, "charge_e": -0.51, "volume_Å³": 18.1, "moment_μB": 0.0}, "host_atoms_displaced_over_1_Å_at_the_start": {}, "rise_in_the_cell's_pressure_on_insertion_GPa": 2.21, "estimated_change_at_a_relaxed_volume_eV": {"solution_energy": -0.16, "barrier": 0.09}, "at_the_top": {"neighbours": {"N": {"count": 2, "shortest_Å": 2.12, "mean_Å": 2.21}, "Si": {"count": 1, "shortest_Å": 2.45, "mean_Å": 2.45}, "W": {"count": 5, "shortest_Å": 2.48, "mean_Å": 2.69}}, "charge_e": -0.66, "volume_Å³": 19.7, "moment_μB": 0.0}, "moving_most_across_the_top": "N, 5.3 Å from the guest", "at_the_end": {"neighbours": {"N": {"count": 1, "shortest_Å": 2.14, "mean_Å": 2.14}, "Si": {"count": 1, "shortest_Å": 2.4, "mean_Å": 2.4}, "W": {"count": 7, "shortest_Å": 2.42, "mean_Å": 2.69}}, "charge_e": -1.23, "volume_Å³": 18.7, "moment_μB": 0.0, "cell's_moment_μB": 0.4}, "jump_Å": 2.47, "neighbours_left_behind": 4, "other_atoms_that_moved_over_1_Å": ["W 1.6", "N 1.0"], "band": [[0.0, 0.0], [0.1, 0.08], [0.2, 0.64], [0.3, 1.21], [0.4, 1.67], [0.4, 1.21], [0.8, 1.3], [1.4, 0.5], [1.8, 0.27], [2.2, 0.2], [2.5, -0.11]], "other_bands'_tops_eV": ["1.67", "2.13 (unfinished)", "2.57 (unfinished)", "2.57 (unfinished)", "2.72 (unfinished)", "2.76 (unfinished)"], "moved_with_spin": false, "rise_in_the_cell's_pressure_from_start_to_top_GPa": -0.85}, "notes_on_the_results": {"doubts": ["The motion across the top is chiefly that of other atoms, so the barrier of the hopping atom's own step may differ.", "The host settled by 0.8 eV around this guest, so its cell is no longer quite the one that other guests met."]}}], "run_times": ["a search for paths on the learned potential PET-MAD-S 1.6 (113 atoms): 4,729 s on 16 vCPUs (AMD EPYC).", "r²SCAN relaxations and elastic bands in our DFT code, for a guest in a void, 20 runs (113 atoms): 31 to 176 s each on one H200.", "searches for saddles and their ends with a learned potential, and not DFT, 9 runs (113 atoms): 87 to 247 s each on one shared H100.", "searches for lower electronic states, and single points in r²SCAN, PBEsol and RPBE, in our DFT code, 9 runs (112 to 113 atoms): 29 to 135 s each on one H200.", "a search for paths on the learned potential PET-MAD-S 1.6, 5 runs (113 atoms): 1,990 to 3,642 s each on 4 vCPUs (AMD EPYC).", "r²SCAN relaxation of an element's crystal in our DFT code (1 atoms): 9 s on 8 vCPUs (AMD EPYC).", "PBEsol relaxation of an element's crystal in our DFT code (1 atoms): 7 s on 8 vCPUs (AMD EPYC).", "RPBE relaxation of an element's crystal in our DFT code (1 atoms): 7 s on 8 vCPUs (AMD EPYC).", "searches for lower electronic states, and single points in r²SCAN, PBEsol and RPBE, in our DFT code, 3 runs (112 atoms): 1,022 to 1,325 s each on 16 vCPUs (AMD EPYC, Intel Xeon)."]}